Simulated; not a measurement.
{"formula": "NaCaDyF6", "space_group": "P3", "property": "band gap", "method": {"name": "HSE06, without phonons or spin–orbit coupling", "program": "our DFT code"}, "notes": ["Real 4f levels can lie within the gap, and absorb light below it.", "The remaining notes are on the crystal's structure and ground state.", "Dy is calculated as trivalent, with its 4f electrons held in the core, so their moment and levels are left out. Its PAW file is pslibrary's, regenerated with an added f projector that was set by agreement with VASP."], "structure": {"cell": {"a": 5.951, "c": 3.536}, "sites": [["Na", "1a", 0, 0, 0], ["Ca", "1b", "1/3", "2/3", 0.2237], ["Dy", "1c", "2/3", "1/3", 0.7119], ["F", "3d", 0.0712, 0.6879, 0.7196], ["F", "3d", 0.3997, 0.0935, 0.2142]], "relaxed_in": "r²SCAN", "starting_structure": "a calculated one, made by putting other elements into a structure from the Materials Project or the Crystallography Open Database and relaxing it with the learned potential PET-OMat"}, "values": {"band_gap_eV": 9.92, "gap_type": "direct", "valence_top_at": "Γ", "conduction_bottom_at": "Γ", "least_direct_gap_eV": 9.92}, "ground_state": {"method": "r²SCAN", "program": "our DFT code", "energy_above_hull_meV_per_atom": 0, "band_gap_eV": 8.57, "magnetic_order_without_4f_moments": "none"}, "notes_on_the_results": {"on_the_method": {"known_error": "In our tests on 19 halides to which it gave over 6 eV, HSE06 was 2 eV narrower than the measured gap on average."}}, "run_times": {"this_property": ["Our DFT code, HSE06 single point with band energies (9 atoms, 48 k-points, bands at 1 k-point): 20 s on 16 vCPUs (Intel Xeon)."]}}